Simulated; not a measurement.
{"formula": "CuMnVS4", "space_group": "Imma", "property": "magnetic moments under pressure", "method": {"name": "r²SCAN, from cells of slightly less and more volume with the shape and atoms relaxed, at 0 K", "program": "dft", "known_error": "In our tests of r²SCAN on three strongly magnetic metals, the net moment's fall with pressure was within 12% of the measured one in two of them, but three times too small in YFe₂, and in 29 crystals whose d ln m/d ln V was 1 or more, another meta-GGA found no magnetic order in half, and typically differed by a factor of two in the rest."}, "notes": ["The remaining notes are on the crystal's structure and ground state.", "Without a U, r²SCAN can turn an insulating sulfide or selenide with moments into a metal, as r²SCAN did GaV₄S₈ in our tests, though most such metals had no gap in HSE06 either.", "r²SCAN can give a metal moments that are too large, or that the real one lacks, and can choose the wrong order."], "structure": {"cell": {"a": 6.812, "b": 7.051, "c": 10}, "sites": [["Cu", "4e", 0, 0.25, 0.6289], ["Mn", "4a", 0, 0, 0], ["V", "4c", 0.25, 0.25, 0.25], ["S", "8h", 0, 0.011, 0.241], ["S", "8i", 0.2371, 0.25, 0.0073]], "relaxed_in": "r²SCAN", "starting_structure": "a calculated one from the Alexandria database"}, "values": {"log_moment_slope_with_log_volume": 0.79, "hydrostatic_bulk_modulus_GPa": 92.9}, "ground_state": {"method": "r²SCAN", "program": "dft", "energy_above_hull_meV_per_atom": 0, "magnetic_order": "ferromagnetic"}, "notes_on_the_results": {"notes": ["With 2% less and more volume (steps of 0.02 in ln V), and the shape and atoms relaxed, in the same magnetic order, the pressure changes by +1.95 and −1.77 GPa, which is a bulk modulus of 92.9 GPa. Each 1% of volume changes a by 0.35%, b by 0.32% and c by 0.33%.", "The integral of the spin density's size, which is 0.91 μB per atom, changes by −1.58% when squeezed and by +1.59% when stretched, so d ln m/d ln V is 0.79. The net moment doesn't change."]}, "run_times": {"this_property": ["r²SCAN relaxation in a fixed cell, 6 runs (14 atoms, 384 k-points, spin-polarised): from 30 s (2 steps) to 53 s (4 steps) on 16 vCPUs (AMD EPYC), summing to 3.8 min."]}}